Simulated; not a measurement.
{"material": "amorphous SiO₂/largely crystalline HfO₂ with an oxide layer of 50% Ca and 50% Sm", "family": "dipole layers between amorphous silica and largely crystalline hafnia", "design": {"dopant": "Sm", "codopant": "Ca", "share": 50}, "added_cations_1e14_per_cm2": {"Ca": 3.63, "Sm": 3.63}, "method": "Learned potentials made this structure. NEP89 quenched the two films, and PET-MAD relaxed them, and then, with every mass set to 25 u, melted the middle of the stack at 5000 K, held it at 3200 K for 4.5 ps, cooled it to 1400 K in 9 ps and then to 100 K, and relaxed it. r²SCAN in our DFT code at 500 eV (PAW, Γ point, dipole correction) then relaxed it for up to 12 steps, towards 0.12 eV/Å. Atoms tagged 0 stayed where the potentials put them, and those tagged 2 moved as one body. The undoped stacks' and crystalline oxides' values were calculated beforehand in our DFT code, with the same PAW files. A threshold shift is the vacuum step of a blank, which is the same stack with a layer of HfO₂, less this stack's. The learned potential is poor for open 4f shells, so it melted Y in place of Sm, and only the DFT relaxation tells the two apart. There Sm is trivalent, with its 4f electrons held in the core, so their levels are left out of the gap.", "check_against_measurements": "This method missed its check: for six elements, differences between mean shifts were 0.32 V off, where 0.25 was allowed and predicting no change gives 0.44. That supports a large change's direction, and not its size. The other quantities are unchecked. No measured shift was compared for Ca. No measured shift was compared for Sm.", "limits": "There is no silicon channel, gate metal or fixed charge, and the layer was put at the interface by hand. The potentials have no explicit long-range electrostatics. PET-MAD's energies favour large dipoles more than r²SCAN's do, so it probably exaggerates differences between layers. The slab's free faces can set its gap. The melt's height is fixed by an assumed volume for each oxide, which the added thickness mostly repeats.", "note": "This is one small glass. Its step scatters from glass to glass by 0.6 to 1.2 V, depending on the layer, so only the mean of many is a prediction. A state's shares are as our DFT code divides it among the atoms, and another division would give other shares.", "caution": "Some of these results are doubtful; see the notes after them.", "zero_of_the_shifts": "The blank only adds HfO₂ to HfO₂, which should shift nothing, yet its vacuum step lies 0.26 ± 0.05 V from that of the stack with no layer, for an unknown cause. So the zero of these shifts is unsure by about that much, and those from the blank were mostly more negative than the measured ones.", "threshold_shift_of_all_cells_V": {"mean": -0.645, "standard_error": 0.078, "cells": 128, "mean_from_the_stack_with_no_layer": -0.38}, "r2SCAN": {"vacuum_step_hafnia_less_silica_eV": -0.348, "slab_gap_eV": 3.793, "highest_filled_state_shares": {"Si": 0.02, "O": 0.94, "Hf": 0.03, "Sm": 0.01, "Ca": 0.01}, "lowest_empty_state_shares": {"Si": 0.13, "O": 0.64, "Hf": 0.01, "Sm": 0.11, "Ca": 0.11}, "threshold_shift_V": -0.893, "largest_force_left_eV_per_angstrom": 0.862, "dopants": {"Ca": {"effective_coordination_number": 4.72, "oxygen_bond_angstrom": 2.291, "share_of_its_oxygens_on_Si": 0.53, "share_of_its_oxygens_on_Hf": 0.53}, "Sm": {"effective_coordination_number": 6.07, "oxygen_bond_angstrom": 2.344, "share_of_its_oxygens_on_Si": 0.65, "share_of_its_oxygens_on_Hf": 0.35}}, "Si_O_Si_bridges": 41, "oxygens_on_one_Si": 14, "O_O_bonds": 0}, "structure_from_the_learned_potentials": {"cell_angstrom": [10.5, 10.5, 29.0], "elements": "Si Si O O O O Si Si O Si Si Si O O Si O O O O O Si Si Si O Si Si O O Si Si O Si O O O O O Si Si O O O O O O O O O O O Si O Si O O O Si O O O Si O O O O O O O O Si Si O O O O O Hf Hf Hf O O O Hf O O O O O Hf O Hf O Hf O O O O Hf O O Hf O Hf Hf Hf O O Hf Hf O Hf O O O O O Hf O O O O O Hf Hf Hf O Hf O Hf O O O O O O Hf O O O O O Hf O Hf O O Sm Sm Ca O Ca Ca Sm O Sm O O O Ca O O O", "tags": "111011101000100000101010100111110001000011100110010010100101111001100101112111111212122221212121122212221112112222121112212121122211112222221121111111111111111111", "positions_angstrom": [[1.347, 1.719, 13.49], [8.092, 1.074, 9.307], [1.923, 5.992, 10.0], [2.651, 1.291, 7.354], [2.698, 0.895, 13.789], [9.778, 9.144, 11.592], [6.665, 7.14, 13.84], [8.625, 1.405, 6.244], [7.338, 10.05, 12.288], [2.862, 2.906, 7.284], [1.826, 6.92, 8.637], [10.411, 3.842, 6.195], [6.024, 5.966, 12.887], [6.499, 3.457, 7.518], [7.624, 4.631, 7.562], [4.256, 3.054, 6.363], [7.015, 5.874, 6.738], [8.949, 10.359, 5.822], [5.333, 8.099, 13.868], [7.37, 8.236, 5.696], [10.481, 0.074, 11.201], [3.783, 0.12, 7.391], [7.906, 3.308, 13.161], [3.461, 9.398, 6.36], [8.177, 8.754, 11.798], [7.291, 8.768, 8.902], [8.755, 1.414, 7.888], [5.692, 0.488, 14.164], [7.265, 0.312, 13.763], [7.384, 3.873, 10.283], [8.095, 1.714, 13.497], [1.739, 6.559, 14.762], [2.096, 7.242, 5.491], [6.136, 8.044, 8.012], [7.091, 1.838, 5.758], [0.212, 6.44, 15.157], [9.135, 4.276, 7.107], [0.604, 6.722, 5.978], [6.324, 7.329, 6.549], [3.176, 3.6, 8.743], [1.956, 5.356, 13.549], [8.338, 3.759, 11.593], [7.239, 2.331, 9.812], [7.843, 4.937, 9.125], [9.776, 2.42, 5.612], [7.591, 8.163, 10.386], [1.582, 8.412, 9.25], [1.421, 3.504, 6.778], [3.222, 7.095, 7.814], [6.222, 3.373, 13.139], [3.409, 7.758, 6.336], [8.639, 8.682, 7.943], [5.576, 4.562, 12.292], [4.869, 7.239, 5.827], [3.292, 8.83, 11.257], [10.0, 7.893, 5.713], [8.78, 8.806, 6.295], [1.461, 0.09, 10.454], [7.026, 10.352, 9.15], [5.921, 4.431, 10.732], [2.862, 4.006, 13.433], [2.753, 6.318, 15.973], [7.99, 7.661, 12.986], [5.224, 0.85, 7.167], [3.758, 9.966, 8.852], [0.633, 2.296, 14.797], [2.276, 7.758, 13.717], [0.204, 5.249, 5.358], [0.657, 6.54, 7.596], [2.588, 9.495, 9.926], [5.748, 2.313, 6.646], [9.39, 0.841, 10.282], [3.446, 4.422, 18.0], [6.209, 2.727, 19.922], [7.904, 2.655, 23.637], [8.628, 4.312, 14.096], [7.47, 6.216, 18.416], [4.856, 4.446, 19.513], [4.641, 8.121, 19.504], [3.67, 9.909, 19.24], [3.841, 1.635, 17.594], [2.654, 6.16, 23.63], [10.131, 7.923, 19.503], [10.345, 2.658, 23.58], [1.205, 0.988, 17.931], [7.906, 6.154, 23.632], [2.647, 9.659, 23.634], [10.299, 7.91, 21.623], [9.05, 7.907, 23.21], [0.917, 7.792, 17.929], [6.463, 9.655, 22.109], [0.942, 2.657, 19.974], [9.051, 0.904, 23.212], [8.934, 6.206, 19.822], [7.576, 4.402, 21.82], [3.707, 6.244, 19.7], [9.075, 0.311, 17.836], [3.797, 0.906, 23.21], [5.049, 0.905, 21.625], [7.579, 0.902, 21.824], [2.303, 2.752, 18.414], [5.05, 7.904, 21.623], [3.797, 7.908, 23.207], [3.8, 4.407, 23.211], [10.235, 0.793, 19.469], [8.645, 7.924, 17.892], [0.922, 4.332, 17.891], [1.214, 6.16, 22.104], [7.526, 9.644, 18.484], [6.235, 6.12, 19.993], [6.464, 6.154, 22.108], [7.578, 7.906, 21.822], [5.049, 4.405, 21.627], [10.301, 0.906, 21.624], [0.911, 9.621, 19.897], [10.346, 6.159, 23.577], [2.291, 6.154, 18.188], [6.449, 0.92, 18.005], [3.658, 2.68, 19.897], [2.327, 7.91, 21.815], [2.329, 0.909, 21.818], [6.129, 9.707, 19.998], [6.463, 2.652, 22.11], [7.529, 2.821, 18.076], [1.211, 9.659, 22.104], [8.172, 10.031, 14.869], [4.883, 1.029, 19.415], [10.342, 9.659, 23.579], [1.214, 2.658, 22.106], [2.652, 2.659, 23.635], [3.91, 4.62, 12.262], [6.114, 7.97, 18.056], [9.006, 2.604, 19.418], [6.244, 4.499, 17.966], [5.088, 9.655, 23.577], [9.051, 4.403, 23.207], [5.094, 2.655, 23.583], [5.096, 6.159, 23.583], [7.899, 9.655, 23.642], [2.328, 4.408, 21.82], [0.98, 6.105, 19.899], [10.088, 4.434, 19.466], [10.3, 4.404, 21.621], [2.037, 9.529, 17.396], [8.754, 4.704, 17.862], [3.562, 3.395, 14.681], [3.73, 9.506, 13.646], [9.734, 0.85, 15.814], [4.828, 7.617, 16.157], [1.903, 3.001, 12.528], [9.294, 8.051, 15.628], [9.882, 4.286, 15.826], [2.886, 6.759, 11.854], [0.618, 9.608, 16.0], [4.242, 1.479, 15.521], [0.286, 0.892, 12.567], [7.07, 6.901, 15.365], [3.402, 7.878, 17.864], [1.754, 3.692, 10.218], [8.438, 2.505, 16.389], [8.861, 9.587, 19.952], [3.526, 9.756, 15.87]]}, "structure_after_r2SCAN": {"cell_angstrom": [10.5, 10.5, 29.0], "elements": "Si Si O O O O Si Si O Si Si Si O O Si O O O O O Si Si Si O Si Si O O Si Si O Si O O O O O Si Si O O O O O O O O O O O Si O Si O O O Si O O O Si O O O O O O O O Si Si O O O O O Hf Hf Hf O O O Hf O O O O O Hf O Hf O Hf O O O O Hf O O Hf O Hf Hf Hf O O Hf Hf O Hf O O O O O Hf O O O O O Hf Hf Hf O Hf O Hf O O O O O O Hf O O O O O Hf O Hf O O Sm Sm Ca O Ca Ca Sm O Sm O O O Ca O O O", "tags": "111011101000100000101010100111110001000011100110010010100101111001100101112111111212122221212121122212221112112222121112212121122211112222221121111111111111111111", "positions_angstrom": [[1.071, 1.951, 13.489], [8.06, 1.087, 9.298], [2.022, 6.107, 10.017], [2.651, 1.291, 7.354], [2.458, 1.251, 13.897], [9.647, 9.161, 11.696], [6.312, 7.16, 13.769], [8.625, 1.405, 6.244], [7.241, 10.118, 12.202], [2.862, 2.906, 7.284], [1.826, 6.92, 8.637], [10.411, 3.842, 6.195], [5.552, 5.985, 12.779], [6.499, 3.457, 7.518], [7.624, 4.631, 7.562], [4.256, 3.054, 6.363], [7.015, 5.874, 6.738], [8.949, 10.359, 5.822], [5.015, 8.172, 13.587], [7.37, 8.236, 5.696], [10.373, 0.079, 11.256], [3.783, 0.12, 7.391], [7.718, 3.384, 13.086], [3.461, 9.398, 6.36], [8.04, 8.755, 11.815], [7.291, 8.768, 8.902], [8.755, 1.414, 7.888], [5.498, 0.591, 13.923], [7.084, 0.392, 13.647], [7.321, 3.86, 10.236], [7.972, 1.804, 13.504], [1.504, 6.781, 14.439], [2.096, 7.242, 5.491], [6.136, 8.044, 8.012], [7.091, 1.838, 5.758], [-0.032, 6.697, 14.755], [9.135, 4.276, 7.107], [0.604, 6.722, 5.978], [6.324, 7.329, 6.549], [3.176, 3.6, 8.743], [1.981, 5.559, 13.367], [8.259, 3.681, 11.531], [7.153, 2.327, 9.746], [7.843, 4.937, 9.125], [9.776, 2.42, 5.612], [7.542, 8.15, 10.378], [1.532, 8.47, 9.108], [1.421, 3.504, 6.778], [3.222, 7.095, 7.814], [6.038, 3.328, 12.985], [3.409, 7.758, 6.336], [8.639, 8.682, 7.943], [5.374, 4.494, 12.149], [4.869, 7.239, 5.827], [3.29, 8.947, 11.158], [10.0, 7.893, 5.713], [8.78, 8.806, 6.295], [1.355, 0.045, 10.512], [7.026, 10.352, 9.15], [5.857, 4.462, 10.628], [2.69, 4.102, 13.34], [2.383, 6.603, 15.755], [7.662, 7.664, 12.965], [5.224, 0.85, 7.167], [3.758, 9.966, 8.852], [0.248, 2.693, 14.647], [2.112, 7.981, 13.493], [0.204, 5.249, 5.358], [0.657, 6.54, 7.596], [2.506, 9.518, 9.861], [5.748, 2.313, 6.646], [9.312, 0.828, 10.298], [2.89, 4.757, 17.688], [5.674, 3.073, 19.582], [7.383, 3.096, 23.298], [8.162, 4.664, 13.875], [6.922, 6.629, 17.98], [4.331, 4.813, 19.168], [4.153, 8.443, 19.209], [3.146, 10.216, 19.1], [2.835, 1.613, 17.347], [2.133, 6.601, 23.292], [9.625, 8.368, 19.145], [9.825, 3.099, 23.241], [0.319, 1.551, 17.597], [7.385, 6.595, 23.293], [2.126, 10.1, 23.295], [9.778, 8.352, 21.284], [8.53, 8.348, 22.871], [0.346, 8.173, 17.522], [5.943, 10.096, 21.77], [0.42, 3.124, 19.668], [8.53, 1.345, 22.873], [8.385, 6.668, 19.412], [7.056, 4.843, 21.481], [3.18, 6.599, 19.368], [8.176, 1.084, 17.667], [3.277, 1.347, 22.871], [4.529, 1.346, 21.286], [7.058, 1.344, 21.485], [1.654, 3.148, 18.084], [4.529, 8.345, 21.284], [3.277, 8.349, 22.868], [3.279, 4.848, 22.872], [9.585, 1.263, 19.193], [8.115, 8.407, 17.54], [0.359, 4.79, 17.567], [0.693, 6.601, 21.765], [6.942, 10.057, 18.108], [5.704, 6.571, 19.608], [5.943, 6.595, 21.77], [7.057, 8.348, 21.483], [4.529, 4.847, 21.288], [9.78, 1.347, 21.285], [0.376, 10.097, 19.52], [9.826, 6.6, 23.238], [1.75, 6.548, 17.88], [5.578, 1.364, 17.473], [3.118, 3.044, 19.498], [1.807, 8.352, 21.476], [1.808, 1.351, 21.479], [5.638, 10.158, 19.637], [5.942, 3.093, 21.771], [7.033, 3.192, 17.754], [0.69, 10.101, 21.766], [7.875, 10.118, 14.834], [4.269, 1.389, 19.138], [9.821, 10.101, 23.24], [0.694, 3.1, 21.768], [2.132, 3.1, 23.296], [3.728, 4.384, 12.045], [5.572, 8.379, 17.711], [8.465, 3.13, 19.192], [5.7, 4.862, 17.645], [4.568, 10.096, 23.238], [8.53, 4.845, 22.868], [4.574, 3.096, 23.244], [4.576, 6.6, 23.244], [7.378, 10.097, 23.303], [1.808, 4.85, 21.481], [0.448, 6.563, 19.58], [9.525, 4.919, 19.15], [9.78, 4.846, 21.282], [1.804, 10.084, 17.178], [8.206, 5.093, 17.519], [3.45, 3.604, 14.597], [3.456, 9.865, 13.405], [9.295, 1.283, 15.675], [4.326, 7.852, 15.9], [1.614, 3.182, 12.493], [9.402, 8.432, 15.603], [9.443, 4.699, 15.559], [3.392, 6.883, 11.926], [0.434, 10.129, 15.736], [4.274, 1.711, 15.585], [0.145, 0.947, 12.602], [6.509, 6.9, 15.323], [2.852, 8.29, 17.604], [1.843, 3.911, 10.267], [7.803, 2.973, 16.001], [8.337, 10.005, 19.541], [3.37, 10.01, 15.702]]}, "notes_on_the_results": {"known_limit": "Where our DFT code holds a lanthanide's 4f shell in the core, it uses pslibrary's PAW files with an added f projector. That projector was set by agreement with VASP, so a repeat in VASP isn't wholly independent. "}, "run_times": ["melt and quench of 2 cells with the learned potential PET-MAD, 64 runs (162 atoms): 2,143 to 5,808 s each on 4 vCPUs (AMD EPYC, Intel Xeon).", "r²SCAN relaxation in our DFT code, 128 runs (162 atoms): 126 to 911 s each on 16 vCPUs (AMD EPYC, Intel Xeon).", "HSE06 single point in our DFT code, 4 runs (162 atoms): 661 to 1,191 s each on 16 vCPUs (AMD EPYC, Intel Xeon)."]}